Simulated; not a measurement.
{"formula": "BaBiMgF7", "space_group": "P2_1/c", "property": "refractive index and optical absorption", "method": {"name": "r²SCAN with spin–orbit coupling, by independent particles, with the shift that would give HSE06's gap without the coupling, and without excitons, local fields or phonons", "program": "dft", "known_error": "In our tests it missed 15 measured gaps of compounds of Tl, Pb or Bi by 0.4 eV on average, mostly too low, and eight refractive indices were 4% too high."}, "notes": ["Each transition is smeared by 0.1 eV, which limits how well an onset is placed.", "The remaining notes are on the crystal's structure and ground state.", "Without spin–orbit coupling, the gap in r²SCAN of a compound of Pb, Bi or Po can be far wider than the real one, as it is in PbTe and Bi₂Te₃.", "With spin–orbit coupling a gap in r²SCAN is usually too narrow, so it needn't be nearer the real one than the gap without."], "caution": "The crystal's structure or ground state is in some doubt; see the notes after the results.", "values": {"refractive_index_at_long_wavelengths": 1.63, "electronic_permittivity": 2.65, "refractive_index_at_589_nm": 1.65, "refractive_index_at_589_nm_by_polarisation": {"at 12° from a": 1.63, "at 16° from c": 1.65, "along b": 1.66}, "birefringence_at_long_wavelengths": 0.024, "birefringence_at_589_nm": 0.025, "abbe_number": 45, "onset_of_direct_absorption_at_1_per_μm_eV": 5.94, "onset_above_band_gap_eV": 0.02, "onset_of_direct_absorption_at_10_per_μm_eV": 5.96, "direct_absorption_at_589_nm_per_μm": 0, "efficiency_of_an_ideal_solar_cell_0.5_μm_thick_by_direct_absorption_percent": 0.0}, "structure": {"cell": {"a": 5.595, "b": 10.859, "c": 9.663, "beta": 93.56}, "sites": [["Ba", "4e", 0.247, 0.155, 0.0262], ["Bi", "4e", 0.2745, 0.5785, 0.1382], ["Mg", "4e", 0.2067, 0.6483, 0.7937], ["F", "4e", 0.0037, 0.7096, 0.2268], ["F", "4e", 0.077, 0.1128, 0.5914], ["F", "4e", 0.0922, 0.551, 0.6383], ["F", "4e", 0.3178, 0.7292, 0.9707], ["F", "4e", 0.3535, 0.0016, 0.3845], ["F", "4e", 0.3948, 0.5198, 0.35], ["F", "4e", 0.478, 0.7492, 0.2254]], "relaxed_in": "r²SCAN", "starting_structure": "a calculated one from the Alexandria database"}, "ground_state": {"method": "r²SCAN", "program": "dft", "energy_above_hull_meV_per_atom": 43, "magnetic_order": "none"}, "notes_on_the_results": {"notes": ["Every transition is moved up by 0.95 eV, which without the coupling would make the least direct gap 6.94 eV, as in HSE06. The coupling narrows r²SCAN's least direct gap by 1.00 eV, to 4.99 eV, which the shift makes 5.94 eV. It narrows r²SCAN's band gap by 0.95 eV, and the same change turns the 6.86 eV in HSE06 into 5.92 eV.", "Up to 13 eV, the mean ε₂, smoothed by 0.1 eV, has 5 peaks, of which the lowest in energy and the most prominent are 3.7 at 6.2 eV, 3.6 at 8.1 eV, 2.3 at 8.9 eV and 2.0 at 10.3 eV.", "Without the coupling, by the same functional and shift, absorption would reach 1 per μm at 6.94 eV, which is 0.08 eV above its band gap of 6.86 eV; the index at 589 nm would be 1.63; the Abbe number would be 54.1; a film's efficiency would be 0.0%.", "The remaining notes are on the crystal's structure and ground state.", "The ground state's band edges weren't searched for again with spin–orbit coupling, so its gap with that may be too wide."]}, "run_times": {"this_property": ["r²SCAN single point (40 atoms, 20 k-points): 29 s on 4 vCPUs (AMD EPYC).", "HSE06 single point with band energies (40 atoms, 12 k-points, bands at 7 k-points): 48 s on 16 vCPUs (AMD EPYC).", "r²SCAN+SOC single point with band energies (40 atoms, 20 k-points, with a search for the band edges over many further k-points): 36 s on 16 vCPUs (AMD EPYC).", "r²SCAN+SOC single point with independent-particle optics (40 atoms, 45 k-points, 360-point k-mesh for the optics, 640 bands): 23 min on 16 vCPUs (AMD EPYC).", "r²SCAN single point with independent-particle optics, 2 runs (40 atoms, 320 bands): 57 s (36 k-points, 18-point k-mesh for the optics, k·p interpolation between the k-points) and 2.9 min (45 k-points, 360-point k-mesh for the optics) on 16 vCPUs (AMD EPYC).", "Together these used 7.5 vCPU-hours."]}}